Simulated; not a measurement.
{"formula": "Tb(SO4)(OH)", "space_group": "P2_1/c", "property": "a calculation that gave no result", "of": {"calculation": "Bader's analysis"}, "method": {"name": "Bader's analysis, for the crystal as relaxed in r²SCAN", "program": "our DFT code"}, "notes": ["The remaining notes are on the crystal's structure and ground state.", "Tb is calculated as trivalent, with its 4f electrons held in the core, so their moment and levels are left out. Its PAW file is pslibrary's, regenerated with an added f projector that was set by agreement with VASP.", "Tb's filled 4f level can really lie above the anions' bands, and narrow the gap greatly.", "The gap in r²SCAN is usually too narrow, unless a real 4f level lies inside it."], "structure": {"cell": {"a": 7.989, "b": 10.945, "c": 11.042, "beta": 132.5}, "sites": [["Tb", "4e", 0.2109, 0.0618, 0.3723], ["Tb", "4e", 0.2777, 0.5758, 0.5895], ["H", "4e", 0.0466, 0.12, 0.8821], ["H", "4e", 0.4493, 0.5874, 0.1431], ["S", "4e", 0.1336, 0.1713, 0.6345], ["S", "4e", 0.4091, 0.691, 0.366], ["O", "4e", 0.0293, 0.5459, 0.6298], ["O", "4e", 0.0482, 0.5953, 0.9027], ["O", "4e", 0.0962, 0.1995, 0.1565], ["O", "4e", 0.125, 0.1721, 0.4973], ["O", "4e", 0.2297, 0.6277, 0.3497], ["O", "4e", 0.3189, 0.7376, 0.206], ["O", "4e", 0.3542, 0.1263, 0.7832], ["O", "4e", 0.4069, 0.1045, 0.0711], ["O", "4e", 0.4854, 0.0126, 0.3566], ["O", "4e", 0.4933, 0.7058, 0.9799]], "relaxed_in": "r²SCAN", "starting_structure": "a measured one from the Crystallography Open Database"}, "ground_state": {"method": "r²SCAN", "program": "our DFT code", "energy_above_hull_meV_per_atom": 0, "magnetic_order_without_4f_moments": "none"}, "notes_on_the_results": {"notes": ["Our DFT code has no result, since this run didn't finish."]}, "run_times": {"this_calculation": ["Our DFT code, r²SCAN single point with Bader charges, stopped by an error, 3 runs (64 atoms, 60 k-points): 4.3 to 7.7 min each on 16 vCPUs (AMD EPYC), summing to 16 min."]}}